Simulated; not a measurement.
{"formula": "CaSb2O6", "space_group": "P-31m", "property": "point defect", "of": {"defect": "Li on Ca's site"}, "method": {"name": "DD-RSH-CAM supercell at one k-point, with the atoms held where r²SCAN left them after a search in PBEsol, and corrected for its size", "program": "VASP 6.6.1, with our DFT code for the band gap and the permittivities, and pydefect 0.10.1 for the correction", "known_error": "Four deep acceptors' levels were 0.4 to 1.2 eV deeper than measured."}, "notes": ["Charges from +3 to −1 were calculated, in a supercell of 72 atoms whose images lie 10.1 Å apart. There, at one mean-value k-point, away from Γ, VASP relaxed 16 defect structures with PBEsol, and then, with r²SCAN, the best at each charge that the defect held. A relaxation stops, often at its first step in the second functional, once it is predicted to gain under 4 meV more in the first or 8 meV in the second, and that gain is counted. One that runs out of steps may have up to 50 meV left. The size correction (after Kumagai and Oba) uses a static permittivity of 7.1 to 9.8 by axis.", "Each charge's spin was chosen at a k-point that splits degenerate levels, and in PBEsol unless another came close there, so a higher one may be the true one. Only the nearest neighbours are listed, so longer bonds may be left out.", "In our tests on nine oxides of Zn, Cd or main-group metals, DD-RSH-CAM's gap was always wider than the measured one, by 0.7 eV on average. So this gap may be too wide, and levels may lie nearer one edge or both than is given.", "The remaining notes are on the crystal's structure and ground state.", "The gap in r²SCAN is typically 20 to 30% too narrow, by our tests."], "caution": "Some of these results are doubtful; see the notes after them.", "structure": {"cell": {"a": 5.257, "c": 5.032}, "sites": [["Ca", "1a", 0, 0, 0], ["Sb", "2d", "1/3", "2/3", 0.5], ["O", "6k", 0.3682, 0, 0.2832]], "relaxed_in": "r²SCAN", "starting_structure": "a measured one from the Crystallography Open Database"}, "values": {"host_band_gap_eV": 6.69, "stable_charges": null, "transition_levels": [{"charges": "+3/0", "above_valence_band_eV": null, "below_conduction_band_eV": null}, {"charges": "0/-1", "above_valence_band_eV": 2.52, "below_conduction_band_eV": 4.17}]}, "ground_state": {"method": "r²SCAN", "program": "our DFT code", "energy_above_hull_meV_per_atom": 0, "magnetic_order": "none"}, "notes_on_the_results": {"notes": ["VASP then ran DD-RSH-CAM on five of the defect's structures and on the perfect cell, with the atoms held. Those are the states that were stable in r²SCAN or might become so, and the hybrid hasn't tested any other charge. The valence-band top is the perfect cell's highest level, moved by r²SCAN's step from its k-point to the true top, and the gap of 6.7 eV is DD-RSH-CAM's by our DFT code. These values leave out spin–orbit coupling, which hardly changes the ground state's gap. DD-RSH-CAM's share of exact exchange falls from 100% at short range to 30% at long range, which is the inverse of the crystal's electronic permittivity, and is half way between at 0.3 Å.", "As the Fermi level rises through the gap, the defect's charge seems to go from +3 to 0, then −1. (+3/0) isn't settled: at a charge of +2, a further electron may well be held like the one before it, but this method can't show by how much. Whatever that state's energy, the charges +3 and +1 cross 1.89 eV above the valence-band top and 4.80 eV below the conduction-band bottom. The charge of 0 may not be stable at all, since the state at a charge of +2 may lie lower. (0/−1) lies 2.52 eV above the valence-band top and 4.17 eV below the conduction-band bottom.", "Counting from the valence-band top, the study from r²SCAN's energies, in HSE06's gap of 4.8 eV, has (+3/0) unsettled at 0.20 eV; (0/−1) at 1.38 eV. That puts (0/−1) 3.40 eV below HSE06's conduction-band bottom. That study's energy at a charge of 0 isn't plain r²SCAN's, whose self-interaction tends to spread a carrier. The trapped hole's energy is taken from its orbital, as calculated in the same structure without that carrier.", "At a charge of −1, it has 6 O at 2.35 to 2.44 Å, where Ca had 6 O at 2.40 Å. At a charge of 0, with one unpaired electron and 85% of the atoms' spin on one O, it has 5 O at 2.13 to 2.43 Å, where Ca had 6 O at 2.40 Å (of which 1 O is now 2.61 Å away), and lies 0.3 Å off the site. At a charge of +3, with two unpaired electrons and 83% of the atoms' spin on two O, it has 4 O at 1.99 to 2.50 Å, where Ca had 6 O at 2.40 Å (of which 2 O are now 2.68 Å away), and lies 0.6 Å off the site, and one O atom has moved 1.6 Å off its site, and two O have formed a bond of 1.52 Å.", "At a charge of +1, DD-RSH-CAM leaves a force of 1.7 eV/Å, net of any in the perfect cell, on an atom of a localised state that misses being stable by 0.31 eV, so that state might gain up to some tenths of an eV by relaxing. With self-interaction taken out, the study in r²SCAN traps a hole 1.38 eV from the valence-band top, at a charge of 0. Methods can differ by half an eV or more on such a carrier, even on one structure.", "These further numbers aren't settled. By DD-RSH-CAM's own states, at +3, +1, 0 and −1, (+3/0) lies 1.74 eV above the valence-band top."]}, "run_times": {"this_property": ["Our DFT code, r²SCAN DFPT permittivity and Born charges with their ground state (9 atoms, 96 k-points, further k-points of its own for the field's response): 30 s on 4 vCPUs (AMD EPYC).", "Our DFT code, RPA@r²SCAN dielectric matrix at one q-point with its ground state (9 atoms, 2×2×2 k-mesh, 1,081 empty bands, 150 eV screening cutoff): 10 s on 16 vCPUs (AMD EPYC).", "Our DFT code, DD-RSH-CAM single point (9 atoms, 4×4×4 k-mesh): 14 s on 16 vCPUs (AMD EPYC).", "Our DFT code, DD-RSH-CAM's screened stand-in single point with band energies (9 atoms, 4×4×4 k-mesh, bands at 2 k-points): 27 s on 16 vCPUs (AMD EPYC).", "Our DFT code, r²SCAN single point (9 atoms, 96 k-points): 4 s on 4 vCPUs (AMD EPYC).", "Our DFT code, HSE06 single point with band energies (9 atoms, 4×4×4 k-mesh, bands at 2 k-points): 21 s on 16 vCPUs (AMD EPYC).", "Our DFT code, r²SCAN single point with band energies (9 atoms, 150 k-points, bands at 4 k-points): 7 s on 4 vCPUs (AMD EPYC).", "Our DFT code, r²SCAN DFPT Γ-point phonons, permittivity and Born charges with their ground state (9 atoms, 96 k-points, further k-points of its own for the field's response): 13 s on 16 vCPUs (AMD EPYC).", "pydefect, finite-size charge corrections, 23 runs: 2 to 3 s each on 4 vCPUs (AMD EPYC), summing to 54 s.", "Its runs, timed or not, include those on the perfect crystal, and the semilocal search for the defect's structures."]}}